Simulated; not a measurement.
{"formula": "EuAuIn2", "space_group": "Cmcm", "property": "magnetic moments under pressure", "method": {"name": "r²SCAN, from cells of slightly less and more volume with the shape and atoms relaxed, at 0 K", "program": "dft", "known_error": "In our tests of r²SCAN on three strongly magnetic metals, the net moment's fall with pressure was within 12% of the measured one in two of them, but three times too small in YFe₂, and in 29 crystals whose d ln m/d ln V was 1 or more, another meta-GGA found no magnetic order in half, and typically differed by a factor of two in the rest."}, "notes": ["The values leave out spin–orbit coupling.", "The remaining notes are on the crystal's structure and ground state.", "r²SCAN puts Eu's filled 4f levels too high, which narrows the gap of a compound of divalent Eu or closes it, and its volume can be 5% too small.", "r²SCAN can choose the wrong magnetic order in a metal."], "caution": "The crystal's structure or ground state is in some doubt; see the notes after the results.", "values": {"log_moment_slope_with_log_volume": 0.05, "hydrostatic_bulk_modulus_GPa": 60.1}, "structure": {"cell": {"a": 4.683, "b": 11.093, "c": 7.542}, "sites": [["Eu", "4c", 0, 0.077, 0.25], ["Au", "4c", 0, 0.7903, 0.25], ["In", "8f", 0, 0.3647, 0.0516]], "relaxed_in": "r²SCAN", "starting_structure": "a measured one from the Crystallography Open Database"}, "ground_state": {"method": "r²SCAN", "program": "dft", "energy_above_hull_meV_per_atom": 0, "magnetic_order": "ferromagnetic", "kind_of_order_is_decided_in_this_method": false}, "notes_on_the_results": {"notes": ["With 2% less and more volume (steps of 0.02 in ln V), and the shape and atoms relaxed, in the same magnetic order, the pressure changes by +1.27 and −1.13 GPa, which is a bulk modulus of 60.1 GPa. Each 1% of volume changes a by 0.16%, b by 0.39% and c by 0.45%.", "The integral of the spin density's size, which is 1.80 μB per atom, changes by −0.10% when squeezed and by +0.10% when stretched, so d ln m/d ln V is 0.05. The net moment changes by −0.010 and +0.011 μB per formula unit.", "The remaining notes are on the crystal's structure and ground state.", "The magnetic order is undecided, since the lowest states are too close to rank with confidence.", "Spin–orbit coupling takes the ground state's density of states at the Fermi level from 0.47 to 0.79 per eV per atom. So large a change may come from a sharp peak, and is then unreliable."]}, "run_times": {"this_property": ["r²SCAN relaxation in a fixed cell, 8 runs (8 atoms, 540 k-points, spin-polarised): from 25 s (1 step) to 55 s (4 steps) on 16 vCPUs (AMD EPYC), summing to 4.6 min."]}}